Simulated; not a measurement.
{"formula": "YbRh2Ge2", "space_group": "I4/mmm", "property": "relaxed structure and formation energy", "method": {"name": "r²SCAN", "program": "dft", "known_error": "On alloys and other crystals with few anions or none in our tests, it missed measured formation enthalpies by 0.05 eV per atom and volumes by 1.5% on average."}, "notes": ["A learned potential took the relaxation's first steps, and DFT finished it. No distortion of lower symmetry was looked for, except any that an order of spins or orbitals brings, so the crystal may be unstable against one.", "The values with spin–orbit coupling rest on a further run, with no atom moved. All the others leave it out.", "The hull is built from a list of measured and predicted phases of these elements, in the same method. Most of those were relaxed by a learned potential and then loosely by DFT, which in a few left the potential's cell as it was.", "In our tests the cohesive energies of 22 transition metals missed by 0.4 eV per atom on average, and a compound carries its elements' errors in proportion.", "The states at the Fermi level are averaged over about 0.1 eV.", "The formation energy is relative to fcc Yb, fcc Rh and diamond Ge.", "Our list of phases has no other structure of this formula, so none was compared.", "r²SCAN binds trivalent Yb too weakly, by about 0.6 eV for each Yb atom beyond its usual error, and divalent YbCl₂ by 0.4, in our tests against measurement. It also puts Yb's filled 4f levels too high, which narrows the gap of a compound of divalent Yb or closes it."], "caution": "Some of these results are doubtful; see the notes after them.", "values": {"formation_energy_eV_per_atom": -0.907, "energy_above_hull_meV_per_atom": 0, "cohesive_energy_eV_per_atom": 5.04, "band_gap_eV": 0.0, "states_at_fermi_level_per_eV_per_atom": 0.49, "unenhanced_sommerfeld_coefficient_mJ_per_K2_per_mol_of_atoms": 1.16, "density_g_per_cm3": 9.95, "volume_Å3_per_atom": 17.5, "magnetic_order": "none", "formation_energy_with_spin_orbit_eV_per_atom": -0.909, "band_gap_with_spin_orbit_eV": 0.0, "states_at_fermi_level_with_spin_orbit_per_eV_per_atom": 1.03, "dimensions_of_bonding": 3, "is_polar": false, "nearest_neighbours_Å": {"Rh–Ge": 2.44, "Yb–Ge": 3.18}, "neighbours": {"Yb": "8 Ge at 3.18 Å and 8 Rh at 3.30 Å", "Rh": "4 Ge at 2.44 Å, 4 Rh at 2.91 Å and 4 Yb at 3.30 Å", "Ge": "4 Rh at 2.44 Å, 1 Ge at 2.56 Å and 4 Yb at 3.18 Å"}, "lowest_mixture_of_other_formulas": [{"formula": "Yb4Rh7Ge6", "space_group": "Im-3m", "share_of_atoms": 0.523, "formation_energy_eV_per_atom": -0.879, "structure_is_from": "the Materials Project"}, {"formula": "Yb2Rh3Ge5", "space_group": "C2/c", "share_of_atoms": 0.308, "formation_energy_eV_per_atom": -0.768, "structure_is_by_analogy": true}, {"formula": "YbRh6Ge4", "space_group": "P-6m2", "share_of_atoms": 0.169, "formation_energy_eV_per_atom": -0.735, "structure_is_by_analogy": true}], "energy_above_that_mixture_meV_per_atom": -86}, "structure": {"cell": {"a": 4.118, "c": 10.319}, "sites": [["Yb", "2a", 0, 0, 0], ["Rh", "4d", 0, 0.5, 0.25], ["Ge", "4e", 0, 0, 0.3761]], "relaxed_in": "r²SCAN", "before_relaxation": {"source": "a calculated one from the Materials Project", "space_group": "I4/mmm", "cell": {"a": 4.167, "c": 10.384}, "sites": [["Yb", "2a", 0, 0, 0], ["Rh", "4d", 0, 0.5, 0.25], ["Ge", "4e", 0, 0, 0.3755]]}}, "notes_on_the_results": {"notes": ["The relaxed crystal is itself among the listed phases, one from the Materials Project, and the Materials Project or the COD lists a sample in its space group.", "No lower state came from starting with parallel or opposed spins. The first, coarse run had moments, which died in the relaxation.", "Spin–orbit coupling's change in the states at the Fermi level is so large that it may come from a sharp peak in the density of states, and is then unreliable."]}, "run_times": {"relaxation_and_ground_state": ["r²SCAN single point, 10 runs: from 9 s (5 atoms, 392 k-points, light settings) to 79 s (10 atoms, 200 k-points, spin-polarised, light settings) on 4 vCPUs (AMD EPYC), summing to 4.6 min.", "r²SCAN single point (10 atoms, 288 k-points, spin-polarised, light settings): 37 s on 16 vCPUs (AMD EPYC).", "r²SCAN relaxation, 2 runs (5 atoms, 400 k-points, spin-polarised, 7 steps): 96 s to 2.2 min each on 4 vCPUs (AMD EPYC).", "r²SCAN single point with band energies (5 atoms, 512 k-points, bands at 210 k-points): 19 s on 4 vCPUs (AMD EPYC).", "r²SCAN single point with density of states (5 atoms, 243 k-points, 1,944-point k-mesh for the density of states): 11 s on 4 vCPUs (AMD EPYC).", "r²SCAN+SOC single point with density of states (5 atoms, 243 k-points, 1,944-point k-mesh for the density of states): 30 s on 16 vCPUs (AMD EPYC).", "Together these used 53 vCPU-minutes."]}}